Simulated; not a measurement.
{"material": "Imma BaAg₂(011) on C2/m Pt₃Si(11-1)", "family": "joints between two conductors", "design": {"substrate": "Pt3Si", "film": "BaAg2", "fit": 1}, "method": "One abrupt interface between two stoichiometric slabs in vacuum, at 0 K, with the film strained to the substrate. Indices are on the axes of each space group's standard setting. Each crystal was relaxed beforehand in r²SCAN+rVV10 in VASP. The learned potential PET-MAD ranked its faces and endings, and with D3 chose the arrangement, and but for magnetic metals and some other magnets set the film's thinning and inner displacements and each slab's far face, which DFT holds as they are. r²SCAN+rVV10 in our DFT code (PAW, 480 eV, dipole correction) relaxed up to 6 Å on each side of the interface, and the same atoms of each slab alone, for up to three pairs of endings. The values are those of the pair with the highest work of separation less the cost of its two cuts, which is the potential's less what the bare slabs gain in DFT.", "check_against_measurements": {"summary": "The works were compared with published values for 30 pairs. The 6 pairs of solid elements, whose values rest on estimated surface energies, were 0.27 J/m² off (root mean square), but the 24 of a metal on a carbide, nitride or boride, mostly measured as liquid drops and then raised by 28% (the median by which the solid metals' calculated surface energies exceed their liquids' measured surface tensions), were 1.3 J/m² too high on average, and their differences hardly beat predicting none (1.15 against 1.26 J/m²). The work functions of 41 faces, nearly all of elements, were 0.31 eV off, and 0.11 eV too low on average. Works between other compounds, and the distance, are unchecked. About a fifth of the library was added after this comparison: most of its magnets, ordered alloys and semimetals, every crystal of over 24 atoms, and those with Pr, Nd or a noble gas.", "properties": {"work of separation": {"bar": "missed, with an error in a change of 1.18 J/m², against a bar of 0.45 and 1.44 for predicting no change", "least_change_taken_as_resolved": "1.45 J/m²"}, "contact potential": {"bar": "missed, with an error in a change of 0.41 eV, against a bar of 0.30 and 0.82 for predicting no change", "least_change_taken_as_resolved": "0.45 eV"}}}, "warnings": ["Nothing tests how far the two crystals would react in time, or whether this interface could be grown. Other faces, endings or oxygen contents can give very different values."], "substrate": {"formula": "Pt3Si", "space_group": "C2/m", "lattice_lengths_A": [7.682, 7.844, 5.382], "face": "(11-1)", "cells_in_the_ending": 1, "outer_planes_before_relaxing": "Pt, Pt₂Si at 0.7 Å, Pt₂Si at 2.5 Å", "on_the_relaxed_bare_face": "each element's outermost atom lies at a depth of 0.0 Å for Pt and 0.3 Å for Si", "bare_work_function_eV": 5.38}, "film": {"formula": "BaAg2", "space_group": "Imma", "lattice_lengths_A": [4.95, 7.989, 8.359], "face": "(011)", "cells_in_the_ending": 1, "outer_planes_before_relaxing": "BaAg, Ag at 1.1 Å, Ag at 2.3 Å", "on_the_relaxed_bare_face": "each element's outermost atom lies at a depth of 0.0 Å for Ba and 0.4 Å for Ag", "note": "The lattice lengths are the unstrained crystal's, and the bare levels the strained film's.", "bare_work_function_eV": 2.35}, "fit": "4 cells of BaAg₂(011) on 4 of Pt₃Si(11-1), with [100] along [011], in 106.9 Å² and 144 atoms; the film is strained by −2.5% and −4.2% in the plane and +3.9% along its normal", "values": {"work_of_separation_J_per_m2": 2.12, "shortest_distance_across_A": 2.71, "contact_potential_eV": -3.03}, "standard_errors": {}, "definitions": {"work_of_separation_J_per_m2": "The energy to part the interface into two relaxed slabs, with the film still strained.", "shortest_distance_across_A": "The shortest distance between an atom of the substrate and one of the film.", "contact_potential_eV": "The film's work function less the substrate's, on the bare faces that join."}, "search": ["the learned potential PET-MAD, with D3's dispersion, relaxed 32 placings of 2 pairs of endings, and has a work of separation of 2.13 J/m² for this one", "Pt₃Si ends, before relaxing and in one cell of its face, in Pt, Pt₂Si at 0.7 Å, Pt₂Si at 2.5 Å", "BaAg₂ ends, before relaxing and in one cell of its face, in BaAg, Ag at 1.1 Å, Ag at 2.3 Å"], "other_endings": ["in the same DFT with Pt₃Si ending in Pt₂Si, Pt at 0.8 Å, Pt at 2.0 Å, Pt₂Si at 2.7 Å, which ranks 0.20 J/m² behind: contact potential −3.12 eV and work of separation 2.04 J/m², with a bare work function of 5.47 eV for Pt₃Si and Ag–Si nearest across (its joined cell's furthest atom, of Si, moved 1.06 Å; less sure, for the start of a reaction or of mixing)"], "bonding": "shortest distance across 2.71 Å (Ag–Pt, the film's atom first); contacts within 1.17 times their covalent radii and 0.7 Å of both atoms' shortest: Ag–Pt 11.2 per nm² at 2.71–3.16 Å, Ag–Si 1.9 per nm² at 2.74–2.98 Å, Ba–Pt 10.3 per nm² at 3.02–3.53 Å, Ba–Si 2.8 per nm² at 3.26–3.47 Å", "structure": {"cell_A": [[8.174, 4.866, 0.0], [-5.61, 9.733, 0.0], [0.0, 0.0, 38.4]], "symbols": "Pt Pt Si Pt Pt Si Pt Pt Pt Pt Si Pt Pt Si Pt Pt Pt Pt Si Pt Pt Si Pt Pt Pt Pt Si Pt Pt Si Pt Pt Pt Pt Si Pt Pt Si Pt Pt Pt Pt Si Pt Pt Si Pt Pt Pt Pt Si Pt Pt Si Pt Pt Pt Pt Si Pt Pt Si Pt Pt Pt Pt Si Pt Pt Si Pt Pt Pt Pt Si Pt Pt Si Pt Pt Pt Pt Si Pt Pt Si Pt Pt Pt Pt Si Pt Pt Si Pt Pt Ba Ag Ag Ag Ag Ba Ba Ag Ag Ag Ag Ba Ba Ag Ag Ag Ag Ba Ba Ag Ag Ag Ag Ba Ba Ag Ag Ag Ag Ba Ba Ag Ag Ag Ag Ba Ba Ag Ag Ag Ag Ba Ba Ag Ag Ag Ag Ba", "substrate_atoms": 96, "positions_from_the_learned_potential_A": [[-0.5, 5.3, 7.49], [2.3, 4.63, 7.71], [3.87, 7.35, 7.76], [1.45, 7.35, 7.95], [3.28, 8.71, 9.72], [0.94, 9.18, 9.56], [-0.5, 6.46, 9.89], [2.21, 6.13, 10.4], [-0.08, 8.5, 11.64], [2.58, 8.2, 12.25], [1.11, 5.45, 12.33], [-1.26, 5.91, 12.45], [0.79, 7.1, 14.08], [3.91, 7.56, 14.19], [5.11, 9.68, 14.23], [2.27, 9.36, 14.86], [2.81, 6.78, 16.1], [0.07, 6.52, 16.82], [1.34, 8.59, 16.93], [4.28, 9.1, 16.76], [-2.26, 5.49, 18.62], [1.2, 5.48, 18.68], [2.61, 8.26, 18.94], [-0.31, 6.82, 19.76], [2.18, 10.17, 7.49], [4.98, 9.49, 7.71], [-1.62, 7.35, 7.76], [-4.04, 7.35, 7.95], [-2.21, 8.71, 9.72], [-4.55, 9.18, 9.56], [2.19, 11.33, 9.89], [-3.28, 6.13, 10.4], [2.61, 13.37, 11.64], [-2.91, 8.2, 12.25], [3.79, 10.31, 12.33], [1.42, 10.78, 12.45], [3.48, 11.96, 14.08], [-1.58, 7.56, 14.19], [-0.38, 9.67, 14.22], [-3.18, 9.34, 14.88], [-2.63, 6.85, 16.17], [2.73, 11.46, 16.59], [-4.18, 8.69, 16.95], [-0.97, 9.08, 16.77], [0.83, 10.55, 18.38], [3.52, 10.43, 18.66], [-2.67, 8.31, 18.81], [2.68, 12.59, 19.13], [-3.31, 10.17, 7.49], [-0.51, 9.49, 7.71], [1.07, 12.21, 7.76], [-1.35, 12.22, 7.95], [6.09, 3.84, 9.72], [3.75, 4.31, 9.56], [2.31, 1.59, 9.89], [-0.59, 11.0, 10.4], [2.73, 3.64, 11.64], [5.39, 3.34, 12.25], [-1.7, 10.31, 12.33], [1.54, 1.04, 12.45], [3.6, 2.23, 14.08], [1.11, 12.42, 14.19], [7.93, 4.8, 14.21], [5.09, 4.51, 14.88], [-0.03, 11.76, 16.1], [-2.75, 11.35, 16.68], [4.16, 3.83, 17.01], [1.64, 14.03, 16.75], [0.95, 0.73, 18.66], [-1.6, 10.47, 18.63], [5.64, 3.6, 18.96], [3.01, 2.78, 19.2], [4.99, 5.3, 7.49], [2.18, 14.36, 7.71], [1.19, 2.48, 7.76], [-1.23, 2.49, 7.95], [0.6, 3.84, 9.72], [-1.74, 4.31, 9.56], [4.99, 6.46, 9.89], [-0.47, 1.27, 10.4], [5.41, 8.5, 11.64], [-0.1, 3.34, 12.25], [6.6, 5.45, 12.33], [4.23, 5.91, 12.45], [6.28, 7.1, 14.08], [1.23, 2.69, 14.19], [2.43, 4.78, 14.21], [-0.38, 4.53, 14.89], [0.13, 1.97, 16.11], [5.51, 6.57, 16.64], [-1.54, 3.89, 16.82], [1.81, 4.19, 16.77], [3.55, 5.59, 18.68], [6.76, 5.74, 18.6], [-0.06, 3.37, 18.63], [5.42, 7.63, 19.15], [-0.86, 6.9, 30.91], [-2.54, 9.83, 30.43], [-4.02, 7.66, 29.7], [-2.78, 5.49, 28.42], [-0.2, 5.8, 27.36], [-1.87, 8.69, 27.26], [-2.73, 5.37, 24.85], [-4.39, 8.3, 24.8], [-1.81, 8.68, 23.66], [-0.41, 6.35, 22.48], [-1.97, 4.32, 21.22], [-3.57, 7.03, 21.49], [3.99, 3.26, 30.91], [2.31, 6.18, 30.43], [0.83, 4.01, 29.7], [2.07, 1.84, 28.42], [-0.96, 11.88, 27.36], [2.98, 5.04, 27.26], [2.2, 1.76, 24.78], [0.42, 4.68, 24.78], [2.96, 5.01, 23.64], [4.19, 2.68, 21.93], [-2.97, 10.24, 20.98], [1.03, 3.44, 21.46], [3.22, 9.34, 30.91], [1.55, 12.26, 30.43], [0.07, 10.09, 29.7], [1.31, 7.92, 28.42], [3.89, 8.23, 27.36], [2.22, 11.12, 27.26], [1.39, 7.83, 24.83], [-0.26, 10.71, 24.77], [2.29, 11.01, 23.67], [3.64, 8.68, 22.36], [2.11, 6.65, 21.18], [0.41, 9.56, 21.22], [-0.1, 0.82, 30.91], [-1.78, 3.75, 30.43], [4.92, 6.44, 29.7], [6.16, 4.27, 28.42], [-5.05, 9.45, 27.36], [-1.11, 2.61, 27.26], [6.17, 4.11, 24.82], [4.53, 7.06, 24.8], [-1.06, 2.49, 23.77], [-5.27, 9.93, 22.52], [1.32, 12.71, 21.48], [5.27, 5.78, 21.5]], "relaxed_positions_A": [[-0.5, 5.3, 7.49], [2.3, 4.63, 7.71], [3.87, 7.35, 7.76], [1.45, 7.35, 7.95], [3.28, 8.71, 9.72], [0.94, 9.18, 9.56], [-0.5, 6.46, 9.89], [2.21, 6.13, 10.4], [-0.08, 8.5, 11.64], [2.58, 8.2, 12.25], [1.11, 5.45, 12.33], [-1.26, 5.91, 12.45], [0.79, 7.1, 14.08], [3.91, 7.56, 14.19], [5.12, 9.69, 14.25], [2.29, 9.34, 14.87], [2.81, 6.78, 16.12], [0.06, 6.48, 16.8], [1.33, 8.56, 16.94], [4.33, 9.09, 16.77], [-2.23, 5.54, 18.62], [1.23, 5.48, 18.66], [2.63, 8.24, 18.92], [-0.23, 6.91, 19.67], [2.18, 10.17, 7.49], [4.98, 9.49, 7.71], [-1.62, 7.35, 7.76], [-4.04, 7.35, 7.95], [-2.21, 8.71, 9.72], [-4.55, 9.18, 9.56], [2.19, 11.33, 9.89], [-3.28, 6.13, 10.4], [2.61, 13.37, 11.64], [-2.91, 8.2, 12.25], [3.79, 10.31, 12.33], [1.42, 10.78, 12.45], [3.48, 11.96, 14.08], [-1.58, 7.56, 14.19], [-0.36, 9.67, 14.23], [-3.18, 9.33, 14.87], [-2.62, 6.86, 16.18], [2.73, 11.43, 16.59], [-4.18, 8.67, 16.94], [-0.96, 9.08, 16.8], [0.83, 10.54, 18.41], [3.54, 10.42, 18.65], [-2.68, 8.36, 18.82], [2.68, 12.57, 19.1], [-3.31, 10.17, 7.49], [-0.51, 9.49, 7.71], [1.07, 12.21, 7.76], [-1.35, 12.22, 7.95], [6.09, 3.84, 9.72], [3.75, 4.31, 9.56], [2.31, 1.59, 9.89], [-0.59, 11.0, 10.4], [2.73, 3.64, 11.64], [5.39, 3.34, 12.25], [-1.7, 10.31, 12.33], [1.54, 1.04, 12.45], [3.6, 2.23, 14.08], [1.11, 12.42, 14.19], [7.94, 4.8, 14.21], [5.1, 4.51, 14.85], [-0.03, 11.75, 16.11], [-2.75, 11.32, 16.66], [4.18, 3.83, 16.98], [1.65, 14.0, 16.75], [0.95, 0.73, 18.64], [-1.59, 10.5, 18.64], [5.62, 3.57, 18.93], [2.96, 2.81, 19.15], [4.99, 5.3, 7.49], [2.18, 14.36, 7.71], [1.19, 2.48, 7.76], [-1.23, 2.49, 7.95], [0.6, 3.84, 9.72], [-1.74, 4.31, 9.56], [4.99, 6.46, 9.89], [-0.47, 1.27, 10.4], [5.41, 8.5, 11.64], [-0.1, 3.34, 12.25], [6.6, 5.45, 12.33], [4.23, 5.91, 12.45], [6.28, 7.1, 14.08], [1.23, 2.69, 14.19], [2.44, 4.79, 14.21], [-0.37, 4.52, 14.86], [0.14, 1.95, 16.11], [5.51, 6.53, 16.62], [-1.5, 3.86, 16.82], [1.82, 4.18, 16.75], [3.58, 5.61, 18.66], [6.75, 5.71, 18.59], [-0.0, 3.37, 18.62], [5.48, 7.65, 19.09], [-0.85, 6.87, 30.98], [-2.53, 9.8, 30.49], [-4.01, 7.62, 29.77], [-2.77, 5.46, 28.49], [-0.19, 5.76, 27.43], [-1.86, 8.66, 27.33], [-2.69, 5.36, 24.89], [-4.38, 8.29, 24.86], [-1.82, 8.67, 23.7], [-0.45, 6.38, 22.44], [-2.03, 4.32, 21.22], [-3.61, 7.05, 21.5], [4.0, 3.22, 30.98], [2.32, 6.15, 30.49], [0.84, 3.97, 29.77], [2.08, 1.81, 28.49], [-0.95, 11.84, 27.43], [2.99, 5.01, 27.33], [2.23, 1.74, 24.79], [0.45, 4.63, 24.85], [2.96, 5.0, 23.65], [4.17, 2.71, 21.94], [-2.99, 10.28, 20.98], [0.99, 3.46, 21.47], [3.23, 9.3, 30.98], [1.56, 12.23, 30.49], [0.08, 10.05, 29.77], [1.32, 7.89, 28.49], [3.9, 8.2, 27.43], [2.23, 11.09, 27.33], [1.38, 7.78, 24.84], [-0.24, 10.66, 24.87], [2.28, 11.01, 23.73], [3.65, 8.69, 22.48], [2.1, 6.7, 21.24], [0.41, 9.6, 21.29], [-0.09, 0.79, 30.98], [-1.77, 3.71, 30.49], [4.93, 6.4, 29.77], [6.17, 4.24, 28.49], [-5.04, 9.41, 27.43], [-1.1, 2.57, 27.33], [6.18, 4.07, 24.83], [4.54, 7.03, 24.86], [-1.07, 2.49, 23.81], [-5.26, 9.92, 22.56], [1.31, 12.75, 21.47], [5.26, 5.83, 21.49]], "largest_force_eV_per_A": 0.048}, "run_times": ["structure search with the learned potential PET-MAD and D3 (144 atoms): 345 s on 16 vCPUs (AMD EPYC).", "r²SCAN+rVV10 relaxation of a slab in our DFT code, 4 runs (96 to 144 atoms): 72 to 809 s each on 16 vCPUs (AMD EPYC, Intel Xeon).", "r²SCAN+rVV10 single point of a slab in our DFT code, 2 runs (144 atoms): 406 to 467 s each on 60 vCPUs (Intel Xeon).", "r²SCAN+rVV10 single point of a slab in our DFT code, 2 runs (96 atoms): 226 to 382 s each on 16 vCPUs (Intel Xeon).", "r²SCAN+rVV10 relaxation of a slab in our DFT code (48 atoms): 207 s on 16 vCPUs (Intel Xeon).", "r²SCAN+rVV10 single point of a slab in our DFT code (48 atoms): 311 s on 16 vCPUs (Intel Xeon)."]}